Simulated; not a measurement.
{"reaction": "[InF₅(H₂O)]²⁻ + F⁻ ⇌ [InF₆]³⁻ + H₂O", "what": "Binding of F⁻, to give In(III) with 6 × fluoride, at a net charge of −3", "ligand": {"name": "fluoride", "as_a_neutral_molecule": "HF", "SMILES_without_its_movable_protons,_and_with_its_donors_numbered": "[F-:1]"}, "about": "An equilibrium in water at 25 °C and infinite dilution, of the sort that decides what wet etches, cleans and polishes dissolve and keep in solution. A complex here has one central atom, and is given in its lowest form found, with whatever number of bound waters that has. Ions and ligands are crossed to fill series, so many of these species would really precipitate, polymerise or react further, or form too slowly to be seen, and none of that is considered.", "series": ["Binding of F⁻, to give M(III) with 6 × fluoride, at a net charge of −3", "Binding of L, with a charge of −1, to give In(III) with 6 × L, at a net charge of −3", "Binding of F⁻, to give In(III) with n × fluoride, at a net charge of +3 − n"], "method": {"solvent": "There are two models of the water, both inside a continuum. The fuller one gives each solute 12 explicit outer waters, beyond any that are bound to its centre. The other has no outer waters. The continuum has no hydrogen bonds, and hydrates small or highly charged ions too weakly, so without outer waters a reaction that neutralises charge is often too favourable by many powers of ten.", "structures": "The learned potential OrbMol-v2, with a cheap continuum and corrections from DFT, searched the number of bound waters, the donors, the protons' places, the shape and the conformation. The lowest forms were then relaxed in B3LYP-D4 by PySCF, in C-PCM water with SMD's radii, with def2-SVP on H to F, def2-TZVP on heavier atoms (less the main groups' f functions), and diffuse functions on N, chalcogens and halogens. They were ranked by their free energy in ωB97M-V, the main method, less 8 kJ/mol for each bound water, which is our estimate of its gain from outer waters. The lowest was given outer waters, as were any close second and any likely form with one or two more bound waters, which may last only among outer ones. The lowest of those was then taken, by that method and the potential's vibrations, or by DFT's own where those were in doubt. It's used in every method. The model with no outer waters uses the form from which that cluster was begun, which needn't be its own lowest. Except under its clusters, a species is described below as it is with no outer waters.", "outer_waters": "The learned potential searched about 250 arrangements of the outer waters on that form, and B3LYP-D4 relaxed the whole of the likeliest cluster in which the solute keeps its protons and ligands. Its vibrations are from one-sided differences of DFT's forces, less the potential's estimate of their anharmonic error. A solute X has the chemical potential of X(H₂O)₁₂, less that of (H₂O)₁₂ at a twelfth of the liquid's concentration. One minimum so stands for the liquid's many arrangements. Bound waters may come off as it relaxes, which leaves more than 12 outer ones, and those further ones are subtracted at water's own chemical potential. The solute's conformation isn't searched again among the waters, so it may keep an inner hydrogen bond that they would really open. A free ligand, or an ion with only water's ligands, usually has the mean of two or three independent searches. Any CCSD(T) value with outer waters is ωB97M-V's, plus what CCSD(T) changes in the reaction without them, in which each proton is for this counted as H₃O⁺ less H₂O. There is none if a species has another form among the waters.", "free_energies": "All methods share the terms for nuclear motion: a rigid rotor with B3LYP-D4's unscaled harmonic vibrations, from differences of its forces, with Grimme's free-rotor entropy for modes under about 100 cm⁻¹. Small imaginary wavenumbers, which waters' nearly free turns often give, count as real. The terms include the spin's multiplicity and the symmetry number, which for a complex and its clusters is that of its donors on the nearest ideal polyhedron, halved if it's chiral and its ligand isn't. A linear complex has the whole molecule's, if that is larger. Other forms, conformers and orbital degeneracy aren't counted. Solutes are at 1 mol/L, and water is the pure liquid.", "energies": "Final energies are single points by PySCF, in the def2-TZVPD basis with density fitting, in SMD's continuum of water at 25 °C, with SMD18's radii for Br and I and at least 2 Å for each metal. Elements past Kr have def2's scalar-relativistic core potentials, and there is no other relativity, no spin–orbit coupling and no counterpoise correction. The second continuum is C-PCM, with 1.2 times the van der Waals radii (1.32 Å for H, and at least 2.4 Å for metals) and no surface tensions. The values in a vacuum are on the same structures. There most ions with two or more negative charges don't bind their last electrons, which only the basis holds in.", "water": "With outer waters, a water molecule's chemical potential is the step from (H₂O)₁₂ to (H₂O)₁₃, by the means of about 16 searches of each. Without them, it's that of one molecule in the continuum, at 55.34 mol/L.", "properties": "Charges, spins and Wiberg's bond orders are of ωB97M-V's orbitals in SMD, in intrinsic atomic orbitals that are built on the free atoms' Hartree–Fock orbitals. The frontier levels are that calculation's too, where the lowest empty one is often a diffuse state, and the dipole is about the centre of mass.", "tests": "Of 464 species that were searched again with twice the starts, 13 came out over 14 kJ/mol lower with outer waters, which is 2.5 powers of ten in a constant, and 13 as much higher. The largest fall was 25 kJ/mol. Of 925 searches of outer waters on ions that had several, 1 ended over 25 kJ/mol above their middle one, or the lower of two. Such a stray is left out, but wouldn't be noticed in a complex with a ligand, which nearly always has only one. In 189 reactions with no outer waters, ωB97M-V/def2-QZVPPD was 2.9 kJ/mol from the main method on average (4.2% of their free energies' mean size). In 189 reactions with no outer waters, ωB97M-V by Psi4 was 0.9 kJ/mol from the main method on average (1.3% of their free energies' mean size).", "runs": "The runs below include those on rival forms, whose warnings needn't apply to the forms that are used."}, "results": [{"model": "with 12 outer waters", "equation": "[InF₅(H₂O)]²⁻ + F⁻ ⇌ [InF₆]³⁻ + H₂O", "known_error": "Against 553 binding constants that were measured, or follow from measured constants, ωB97M-V's values with 12 outer waters were 2.5 powers of ten off on average (50% of their mean size), with a mean error of +1.8. The other methods' average misses were: PBE0-D3(BJ) 3.3, r²SCAN-D4 2.9, CCSD(T) 2.5 (on 131). Between like-charged cases that differ only in the ion or the ligand, the 2741 changes were off by 67% of their measured mean size, and 92% of the 1754 of a power of ten or more had the right sign. Within one oxidation state, the 2708 changes were off by 67% of their measured mean size, and 92% of the 1736 of a power of ten or more had the right sign. The check of ωB97M-V, whose marks were 2 powers of ten, 50% and 85%, was missed. For the 270 with a ligand that we class, like this one, as binding by one donor, the mean error was +0.3, with a standard deviation of 1.9. For the 17 with this ion, the mean error was +0.4, with a standard deviation of 2.4. For the 44 with this ligand, the mean error was +0.1, with a standard deviation of 1.5. Too few have this case's charges to give an error for those.", "scatter": "Independent searches of one solute's outer waters scatter by about 6 kJ/mol, which here is a standard deviation of about 1.5 in the value.", "log₁₀ K of binding": {"ωB97M-V": -2.4, "PBE0-D3(BJ)": -2.6, "r²SCAN-D4": -2.9}, "agreement": "The 3 methods agree in sign, and span 0.5, or 21% of ωB97M-V's value. They share the structures and the model of the water, whose errors aren't in that spread."}, {"model": "with no outer waters", "equation": "[InF₅(H₂O)]²⁻ + F⁻ ⇌ [InF₆]³⁻ + H₂O", "known_error": "Against 553 binding constants that were measured, or follow from measured constants, ωB97M-V's values with no outer waters were 9.3 powers of ten off on average (185% of their mean size), with a mean error of +9.3. The other methods' average misses were: PBE0-D3(BJ) 10.0, r²SCAN-D4 10.1, LC-ωPBE-D3(BJ) 10.4, CCSD(T) 9.1 (on 188). Between like-charged cases that differ only in the ion or the ligand, the 2741 changes were off by 121% of their measured mean size, and 93% of the 1754 of a power of ten or more had the right sign. Within one oxidation state, the 2708 changes were off by 120% of their measured mean size, and 93% of the 1736 of a power of ten or more had the right sign. The check of ωB97M-V, whose marks were 2 powers of ten, 50% and 85%, was missed. For the 270 with a ligand that we class, like this one, as binding by one donor, the mean error was +6.9, with a standard deviation of 5.1. For the 17 with this ion, the mean error was +11.2, with a standard deviation of 5.1. For the 44 with this ligand, the mean error was +14.4, with a standard deviation of 3.7. Too few have this case's charges to give an error for those.", "log₁₀ K of binding": {"ωB97M-V": 7.7, "PBE0-D3(BJ)": 7.4, "r²SCAN-D4": 8.4, "LC-ωPBE-D3(BJ)": 7.2}, "agreement": "The 4 methods agree in sign, and span 1.2, or 16% of ωB97M-V's value. They share the structures and the model of the water, whose errors aren't in that spread.", "in_another_continuum": {"ωB97M-V in C-PCM": 7.1}}], "free_energy's_parts_kJ_per_mol": {"ωB97M-V energy in a vacuum": 541.0, "ωB97M-V SMD solvation": -590.1, "B3LYP-D4 nuclear motion, with spin and symmetry": 4.9, "total with no outer waters": -44.1, "ωB97M-V change to the model with outer waters": 58.1, "total with 12 outer waters": 13.9}, "species": [{"species": "[InF₅(H₂O)]²⁻", "spin": "singlet", "coordination_number": 6, "shape": "octahedral", "opposite_each_other": ["F and F", "F and F", "F and H₂O"], "bonds_to_the_centre": [{"donor": "F", "B3LYP-D4_lengths_Å": [2.093, 2.094, 2.096, 2.096, 2.098], "ωB97M-V_bond_orders": [0.4, 0.39, 0.39, 0.39, 0.39]}, {"donor": "H₂O", "B3LYP-D4_lengths_Å": [2.366], "ωB97M-V_bond_orders": [0.21]}], "ωB97M-V_charges_e": {"In": 1.64, "F, on average": -0.75, "H₂O": 0.13}, "most_positive_proton": {"on": "O", "ωB97M-V_charge_e": 0.43, "B3LYP-D4_bond_length_Å": 0.972}, "ωB97M-V_levels_eV": {"highest filled": -11.161, "lowest empty": 0.462}, "ωB97M-V_dipole_D": 9.02, "ωB97M-V_SMD_solvation_energy_kJ_per_mol": -920.4, "B3LYP-D4_zero_point_energy_kJ_per_mol": 82.3, "symmetry_number": 4, "searched": {"relaxations by the learned potential": 352, "constitutions ranked by DFT": 7, "forms that DFT began to relax": 7}, "other_forms": [{"form": "[InF₅]²⁻", "spin": "singlet", "shape": "trigonal bipyramidal", "donors": {"F": 5}, "free_energy_above_it_with_no_outer_waters_kJ_per_mol": {"ωB97M-V": 5.2, "PBE0-D3(BJ)": -1.3, "r²SCAN-D4": 7.9, "LC-ωPBE-D3(BJ)": -1.1}}], "its_clusters_with_outer_waters": [{"hydrogen_bonds_given_to_the_outer_waters": 2, "hydrogen_bonds_taken_from_them": 9, "ωB97M-V_charge_on_them_e": -0.39, "B3LYP-D4_bonds_to_the_centre_Å": {"F": [2.086, 2.112, 2.113, 2.118, 2.123], "H₂O": [2.221]}, "ωB97M-V_chemical_potential_less_that_with_no_outer_waters_kJ_per_mol": -70.5}]}, {"species": "F⁻", "spin": "singlet", "ωB97M-V_most_negative_donor's_charge_e": -1.0, "ωB97M-V_levels_eV": {"highest filled": -10.196, "lowest empty": 3.901}, "ωB97M-V_dipole_D": 0.0, "ωB97M-V_SMD_solvation_energy_kJ_per_mol": -358.7, "B3LYP-D4_zero_point_energy_kJ_per_mol": 0.0, "symmetry_number": 1, "its_clusters_with_outer_waters": [{"hydrogen_bonds_given_to_the_outer_waters": 0, "hydrogen_bonds_taken_from_them": 5, "ωB97M-V_charge_on_them_e": -0.36, "ωB97M-V_chemical_potential_less_that_with_no_outer_waters_kJ_per_mol": -73.5}, {"hydrogen_bonds_given_to_the_outer_waters": 0, "hydrogen_bonds_taken_from_them": 4, "ωB97M-V_charge_on_them_e": -0.35, "ωB97M-V_chemical_potential_less_that_with_no_outer_waters_kJ_per_mol": -68.4}, {"hydrogen_bonds_given_to_the_outer_waters": 0, "hydrogen_bonds_taken_from_them": 4, "ωB97M-V_charge_on_them_e": -0.33, "ωB97M-V_chemical_potential_less_that_with_no_outer_waters_kJ_per_mol": -70.5}]}, {"species": "[InF₆]³⁻", "spin": "singlet", "coordination_number": 6, "shape": "octahedral", "bonds_to_the_centre": [{"donor": "F", "B3LYP-D4_lengths_Å": [2.121, 2.122, 2.122, 2.123, 2.123, 2.123], "ωB97M-V_bond_orders": [0.37, 0.37, 0.37, 0.37, 0.37, 0.37]}], "ωB97M-V_charges_e": {"In": 1.61, "F, on average": -0.77}, "ωB97M-V_levels_eV": {"highest filled": -10.944, "lowest empty": 0.646}, "ωB97M-V_dipole_D": 0.02, "ωB97M-V_SMD_solvation_energy_kJ_per_mol": -1838.4, "B3LYP-D4_zero_point_energy_kJ_per_mol": 22.5, "B3LYP-D4_symmetric_stretch_of_the_bonds_to_the_centre_cm⁻¹": 437, "symmetry_number": 24, "searched": {"relaxations by the learned potential": 352, "constitutions ranked by DFT": 4, "forms that DFT began to relax": 1}, "B3LYP-D4_harmonic_wavenumbers_cm⁻¹": "117 119 122 179 180 182 185 188 192 326 326 400 400 401 437", "B3LYP-D4_atoms_Å": "In 0.000 0.000 0.000; F 1.342 0.311 1.615; F 0.376 1.971 -0.689; F -0.378 -1.971 0.692; F -1.599 0.724 1.191; F 1.600 -0.724 -1.190; F -1.344 -0.310 -1.614", "its_clusters_with_outer_waters": [{"hydrogen_bonds_given_to_the_outer_waters": 0, "hydrogen_bonds_taken_from_them": 10, "ωB97M-V_charge_on_them_e": -0.66, "B3LYP-D4_bonds_to_the_centre_Å": {"F": [2.099, 2.099, 2.12, 2.121, 2.123, 2.124]}, "ωB97M-V_chemical_potential_less_that_with_no_outer_waters_kJ_per_mol": -92.3}], "the_first_cluster's_B3LYP-D4_atoms_Å": "In 0.000 0.000 0.000; F 1.501 0.142 1.461; F 0.919 1.571 -1.095; F -0.912 -1.556 1.114; F -1.160 1.417 1.070; F 1.134 -1.440 -1.073; F -1.517 -0.168 -1.440; O 2.490 -3.356 0.258; H 3.377 -2.941 0.369; H 1.972 -2.685 -0.242; O 4.938 -2.066 0.563; H 4.641 -1.120 0.624; H 5.478 -2.108 -0.240; O 3.504 1.408 -1.745; H 2.546 1.533 -1.542; H 3.533 0.511 -2.150; O 3.307 -1.246 -2.589; H 3.976 -1.745 -2.096; H 2.485 -1.336 -2.048; O 0.807 -3.172 2.479; H 0.158 -2.561 2.068; H 1.478 -3.289 1.768; O -2.122 3.618 -0.163; H -1.795 2.823 0.314; H -1.629 3.590 -1.014; O -1.572 -3.750 -0.272; H -1.332 -2.939 0.235; H -1.220 -4.477 0.262; O -0.589 3.274 -2.506; H -1.171 2.639 -2.983; H 0.027 2.684 -2.011; O 4.007 0.483 0.801; H 3.064 0.354 1.088; H 3.925 0.867 -0.108; O -2.206 1.244 -3.529; H -1.834 0.807 -4.309; H -1.945 0.669 -2.762; O -1.597 0.994 3.660; H -1.440 1.172 2.701; H -1.910 1.837 4.018; O 5.448 2.101 2.481; H 6.202 1.561 2.759; H 4.929 1.513 1.878"}], "run_times": ["a search by a learned potential (OrbMol-v2, with a cheap continuum), with single points by B3LYP-D4 in C-PCM water in PySCF, 3 runs (3 to 10 atoms): 18 to 85 s each on 8 vCPUs (AMD EPYC).", "relaxation of the likeliest forms by B3LYP-D4 in C-PCM water, in PySCF, 3 runs (3 to 9 atoms): 17 to 136 s each on 4 vCPUs (AMD EPYC).", "a search by a learned potential (OrbMol-v2, with a cheap continuum), with single points and forces by B3LYP-D4 in C-PCM water in PySCF, 2 runs (10 to 12 atoms): 71 to 124 s each on 8 vCPUs (AMD EPYC).", "relaxation of the likeliest forms by B3LYP-D4 in C-PCM water, in PySCF (12 atoms): 209 s on 8 vCPUs (Intel Xeon).", "vibrations by B3LYP-D4 in C-PCM water, in PySCF, 4 runs (3 to 9 atoms): 5 to 166 s each on 4 vCPUs (AMD EPYC).", "def2-TZVPD single points in PySCF, in four functionals in SMD water, and in ωB97M-V also in C-PCM and a vacuum, 5 runs (1 to 9 atoms): 8 to 135 s each on 4 vCPUs (AMD EPYC).", "a search for forms with more bound waters by a learned potential (OrbMol-v2, with a cheap continuum), with single points by B3LYP-D4 in C-PCM water in PySCF, 2 runs (10 to 12 atoms): 24 to 35 s each on 8 vCPUs (AMD EPYC).", "a search of outer waters by a learned potential (OrbMol-v2, with a cheap continuum), 5 runs (37 to 45 atoms): 409 to 700 s each on 32 vCPUs (AMD EPYC, Intel Xeon).", "relaxation with outer waters by B3LYP-D4 in C-PCM water, in PySCF, 5 runs (37 to 45 atoms): 219 to 697 s each on 16 vCPUs (AMD EPYC).", "vibrations with outer waters by B3LYP-D4 in C-PCM water, in PySCF, 6 runs (37 to 45 atoms): 590 to 1,827 s each on 32 vCPUs (AMD EPYC, Intel Xeon).", "def2-TZVPD single points in PySCF, in three functionals in SMD water, 2 runs (43 to 45 atoms): 625 to 712 s each on 16 vCPUs (AMD EPYC, Intel Xeon).", "single point by B3LYP-D4 in C-PCM water, in PySCF (1 atoms): 10 s on 4 vCPUs (AMD EPYC).", "def2-TZVPD single points in PySCF, in three functionals in SMD water, 3 runs (37 atoms): 510 to 528 s each on 8 vCPUs (AMD EPYC)."]}